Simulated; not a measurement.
{"film": "amorphous In–Ga–Zn oxide (In:Ga:Zn = 1:3:2)", "defect": "an oxygen vacancy", "method": "Plane-wave PAW DFT in VASP 6.6.1, with the potentials In_d, Ga_d_GW, Zn, O and H, at 450 eV, in a periodic amorphous cell of about 72 metal atoms, made self-consistent at the one k-point (¼, ¼, ¼). Each run begins with a rough one in PBEsol, which in a charged cell gives a BRMIX warning, as it starts from neutral atoms. Every run is a single point at a structure that r²SCAN relaxed in our DFT code, in a cell that a learned potential had quenched. A defect's structure is a minimum from a search about one site. It needn't be the lowest there, nor its charge the stable one. The cell has one defect for about 100 O, and a uniform background cancels any charge. Its O are matched to the perfect film's by the least movement, which also names any vacant site, and a distance from the defect is from the nearest of that site and its H. The O K edge is the absorption of X-rays by one O's 1s electron, in the dipole approximation, as the mean of three polarisations. The cell is made self-consistent, without spin, with a whole 1s electron or half of one taken from that O and from the cell, in the meta-GGA r²SCAN or LAK. With that density held, the empty levels are found at four special k-points. A line's energy is its level, plus the cost in total energy of the whole hole in the same functional, plus one constant for each method, which puts crystalline ZnO's highest peak at 537.6 eV, the median of seven published spectra, which span 1.1 eV. Lines are Gaussians, 1 eV wide at half height, and there are no vibrations or excitations of a second electron. Everything is for 528 to 548 eV. The edge is where the cross-section first reaches 0.25 Mb, the mean energy is weighted by it, and a peak is a maximum that stands out by 3% of the highest. An initial-state shift is the depth of r²SCAN's 1s level with no hole, less the mean in the perfect cell. For that, the levels of the half of the atoms that lie furthest from the defect are aligned with the perfect cell's. The O is the hydroxyl's, or at a vacancy the one within 4 Å whose level the vacancy changes most, up or down. It's compared with the O at the same site of the perfect film. A film's spectrum would be the mean over all its O. In, Ga and Zn count as bonded to O within 2.65, 2.35 and 2.5 Å, and to H within 2.45, 2.2 and 2.25, and H to O within 1.3.", "film's_making": "The film is modelled by 8 cubic, periodic and stoichiometric cells of 168 atoms, with no surface and no hydrogen of their own. A learned potential cooled each from a melt, at 10 K/ps from 1,900 to 700 K, at no pressure. r²SCAN relaxed the cells to zero pressure, though a cube keeps a shear stress of about 1 GPa, and aged them: it put a vacancy (neutral, and +2) or a proton at each O, or a hydride beside each metal atom, relaxed, undid that and relaxed again, and kept any form that was over 0.04 eV lower with no O–O or metal–metal bond. A wider search can still find lower ones. A sputtered or ALD film isn't made so, and its structure may differ.", "known_errors": "At three sites in r²SCAN with a whole hole, a 3×3×3 mesh in place of the four k-points changed the cross-section by 1% on average, and moved the edge and peaks by at most 0.1 eV, though a faint peak can come or go. No larger cell was tried, and no second code has repeated a spectrum.", "lab_check": "Six measured peaks of crystalline β-Ga₂O₃, In₂O₃ and Mg(OH)₂ were compared with our nearest ones. On the scale that we had fixed beforehand, from the highest peaks of ZnO and MgO, r²SCAN's with a whole hole were 1.0 eV off on average, or 30% of the peaks' spacing, which misses our bar of 15%. That matched different peaks of MgO, so after seeing the spectra we set the scale here on ZnO alone. On it the miss is 0.5 eV (15%) with a whole hole in either functional, which is no fresh test. Half a hole does as well on the oxides, but gives no separate first peak in the hydroxide. The heights weren't checked, and we found no measured spectrum of a film like these or of a defect.", "series": "O K edges: oxygen vacancies in amorphous In–Ga–Zn oxide (In:Ga:Zn = 1:3:2)", "cell": {"name": "cell 5, site 98", "atoms_with_no_defect": "In12 Ga36 Zn24 O96", "side_Å": 12.89, "film's_density_g/cm³": 5.48}, "charge": "0", "metals_about_the_vacant_site_in_the_perfect_film": "InGaZn2", "atoms_within_4_Å_of_the_defect_or_described_below,_by_their_numbers_in_this_cell,_xyz_in_Å": "the vacant site: 0.00 0.00 0.00; In 5: 1.16 0.11 -1.01; Zn 60: 0.30 -0.56 1.67; Ga 20: -1.11 1.66 -0.09; O 114: -2.23 0.22 0.44; Zn 62: -1.88 -1.64 0.12; O 79: 0.39 2.38 -1.04; O 118: -0.86 -2.20 1.64; O 150: -1.18 -2.29 -1.60; O 158: 0.40 -0.03 -3.05; O 90: 1.71 1.97 1.69; O 152: 2.12 -1.02 2.11; O 98: 3.03 0.97 -0.69; O 75: -1.25 2.75 1.35; O 102: -0.25 0.51 3.42; O 83: -2.09 2.35 -1.53; Ga 47: -0.45 -1.61 -3.20; O 146: 2.66 -1.36 -2.14; In 10: 0.16 2.61 2.88; Ga 13: -3.45 0.24 1.83; Ga 24: 3.17 2.23 0.58; Zn 63: 2.77 0.66 2.80", "O": "atom 114", "is": "the most changed O within 4 Å", "neighbours_(and_how_many_O_each_metal_has)": "Ga at 1.85 Å (4 O), Ga at 1.90 Å (4 O), Zn at 1.92 Å (4 O)", "from_the_defect_Å": 2.28, "in_the_perfect_film": "Ga at 1.82 Å (4 O), Zn at 1.94 Å (5 O), Ga at 1.97 Å (5 O)", "moved_from_there_Å": 0.37, "initial-state_shift_in_r²SCAN_eV": 0.21, "of_which_the_change_from_the_perfect_film_eV": 0.65, "absorption_in_the_perfect_film": {"cross-section_in_Mb_at_every_0.5_eV_from_528_eV": {"r²SCAN, whole hole": "0.00 0.00 0.00 0.00 0.00 0.01 0.03 0.07 0.16 0.27 0.46 0.69 0.89 1.09 1.28 1.13 0.88 0.77 0.68 0.65 0.63 0.60 0.64 0.65 0.64 0.62 0.61 0.54 0.44 0.38 0.34 0.34 0.38 0.44 0.45 0.42 0.40 0.39 0.36 0.34 0.35", "r²SCAN, half a hole": "0.00 0.00 0.00 0.00 0.00 0.02 0.05 0.10 0.15 0.22 0.36 0.54 0.72 0.97 1.19 1.18 1.12 1.03 0.90 0.78 0.71 0.75 0.79 0.80 0.78 0.83 0.86 0.71 0.56 0.46 0.41 0.44 0.51 0.56 0.53 0.49 0.47 0.44 0.40 0.39 0.39", "LAK, whole hole": "0.00 0.00 0.00 0.00 0.00 0.01 0.03 0.08 0.17 0.29 0.50 0.71 0.87 1.06 1.23 1.09 0.86 0.72 0.64 0.62 0.61 0.59 0.62 0.62 0.60 0.59 0.59 0.53 0.43 0.36 0.33 0.34 0.38 0.44 0.44 0.41 0.39 0.38 0.35 0.33 0.35"}, "peaks_in_eV_(and_Mb)": {"r²SCAN, whole hole": "535.0 (1.29), 539.5 (0.65), 544.8 (0.45)", "r²SCAN, half a hole": "535.2 (1.21), 540.8 (0.87), 544.5 (0.56)", "LAK, whole hole": "535.0 (1.23), 539.3 (0.63), 544.8 (0.45)"}, "edge_eV": {"r²SCAN, whole hole": 532.41, "r²SCAN, half a hole": 532.62, "LAK, whole hole": 532.34}, "mean_energy_eV": {"r²SCAN, whole hole": 538.8, "r²SCAN, half a hole": 539.19, "LAK, whole hole": 538.77}}, "absorption_with_the_defect": {"cross-section_in_Mb_at_every_0.5_eV_from_528_eV": {"r²SCAN, whole hole": "0.00 0.00 0.00 0.00 0.00 0.00 0.01 0.05 0.15 0.32 0.51 0.73 1.00 1.03 0.97 0.98 0.92 0.90 0.91 0.79 0.66 0.59 0.56 0.54 0.54 0.53 0.53 0.61 0.59 0.45 0.36 0.31 0.32 0.34 0.33 0.31 0.32 0.33 0.34 0.35 0.35", "r²SCAN, half a hole": "0.00 0.00 0.00 0.00 0.00 0.01 0.05 0.11 0.21 0.34 0.46 0.63 0.77 0.83 0.96 1.04 1.05 1.16 1.15 0.95 0.81 0.78 0.76 0.72 0.68 0.63 0.71 0.81 0.70 0.56 0.45 0.42 0.43 0.41 0.37 0.36 0.37 0.39 0.39 0.39 0.41", "LAK, whole hole": "0.00 0.00 0.00 0.00 0.00 0.00 0.02 0.07 0.18 0.35 0.53 0.77 0.98 0.95 0.93 0.96 0.90 0.89 0.86 0.74 0.62 0.57 0.56 0.54 0.52 0.49 0.49 0.57 0.55 0.43 0.35 0.30 0.31 0.33 0.32 0.31 0.32 0.32 0.33 0.34 0.35"}, "peaks_in_eV_(and_Mb)": {"r²SCAN, whole hole": "534.3 (1.05), 541.7 (0.63)", "r²SCAN, half a hole": "536.7 (1.19), 541.5 (0.81)", "LAK, whole hole": "534.1 (0.99), 535.4 (0.96), 541.7 (0.58)"}, "edge_eV": {"r²SCAN, whole hole": 532.31, "r²SCAN, half a hole": 532.16, "LAK, whole hole": 532.22}, "mean_energy_eV": {"r²SCAN, whole hole": 538.63, "r²SCAN, half a hole": 538.95, "LAK, whole hole": 538.58}}, "change_from_the_perfect_film_eV": {"edge": {"r²SCAN, whole hole": -0.1, "r²SCAN, half a hole": -0.47, "LAK, whole hole": -0.12}, "mean energy": {"r²SCAN, whole hole": -0.17, "r²SCAN, half a hole": -0.24, "LAK, whole hole": -0.2}}, "run_times": ["r²SCAN ground state, with core levels and field gradients, in VASP, 2 runs (167 to 168 atoms): 504 to 786 s each on 16 vCPUs (AMD EPYC, Intel Xeon).", "r²SCAN single point with a core hole, and its absorption at that density, in VASP, 2 runs (167 to 168 atoms): 2,162 to 3,672 s each on 16 vCPUs (Intel Xeon).", "r²SCAN single point with half a core hole, and its absorption at that density, in VASP, 2 runs (167 to 168 atoms): 1,997 to 2,770 s each on 16 vCPUs (Intel Xeon).", "LAK single point with a core hole, and its absorption at that density, in VASP, 2 runs (167 to 168 atoms): 2,026 to 2,162 s each on 16 vCPUs (AMD EPYC, Intel Xeon).", "LAK ground state, with core levels and field gradients, in VASP, 2 runs (167 to 168 atoms): 1,014 to 1,912 s each on 16 vCPUs (Intel Xeon)."]}